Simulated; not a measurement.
{"formula": "PrCrB4", "space_group": "Pbam", "property": "surface energy and work function", "of": {"face": "(0 1 0)", "termination": "2 B, with Pr at 0.39 Å beneath it as cut"}, "method": {"name": "r²SCAN on a slab", "program": "our DFT code", "known_error": "In our r²SCAN tests on four faces of Fe and Ni, work functions were 0.25 to 1.0 eV too low, and Fe's mean surface energy matched measurement; other magnets' are untested."}, "notes": ["The slab was started in the crystal's magnetic order, and no other was tried at the face.", "The surface stress is rough: in our test on one face of a metal, it went from 0.8 to 1.9 N/m with the mesh and the thickness.", "The moments are sizes, for each element's outermost atoms, however deep those lie. Each is within a sphere whose radius is about 0.4 of its atom's shortest bond, so a change in that bond at the face changes the value by that alone.", "The cut breaks 36.6 Pr–B (2.76 to 2.82 Å), 9.2 B–B (1.96 Å), 9.2 Pr–Cr (3.14 Å) and 9.2 Pr–Pr (3.82 Å) bonds per nm², for the two new faces together.", "The slab is bare and stoichiometric. A learned potential (PET-OMat) chose its cut and starting positions, from which r²SCAN relaxed it. A reconstruction may have been missed, and no other thickness was tried.", "The remaining notes are on the crystal's structure and ground state.", "Pr is calculated as trivalent, with its 4f electrons held in the core, so their moment and levels are left out. Its PAW file is pslibrary's, regenerated with an added f projector that was set by agreement with VASP.", "r²SCAN can give a metal moments that are too large, or that the real one lacks, and can choose the wrong order."], "structure": {"cell": {"a": 6.087, "b": 11.78, "c": 3.59}, "sites": [["Pr", "4g", 0.1216, 0.1518, 0], ["Cr", "4g", 0.124, 0.4181, 0], ["B", "4h", 0.0249, 0.6874, 0.5], ["B", "4h", 0.1108, 0.5449, 0.5], ["B", "4h", 0.1431, 0.9671, 0.5], ["B", "4h", 0.2242, 0.8178, 0.5]], "relaxed_in": "r²SCAN", "starting_structure": "a calculated one from the Materials Project", "slab": {"atoms": 24, "thickness_A": 11.8, "surface_cell": {"a": 3.59, "b": 6.09, "gamma": 90.0}}}, "values": {"surface_energy_J_per_m2": 2.39, "work_function_eV": 3.55, "tensile_surface_stress_averaged_over_directions_N_per_m": 0.9, "outer_atoms_move_out_from_slab_middle_A": {"B": -0.18}, "moment_within_spheres_of_topmost_atoms_μB": {"Cr": 1.65}, "their_moment_within_spheres_in_the_crystal_μB": {"Cr": 1.88}}, "ground_state": {"method": "r²SCAN", "program": "our DFT code", "energy_above_hull_meV_per_atom": 0, "magnetic_order_without_4f_moments": "antiferromagnetic"}, "run_times": {"this_property": ["The learned potential PET-OMat, first guess at the structure, which DFT may not use (24 atoms): 9 s on 4 vCPUs (Intel Xeon).", "The learned potential PET-OMat, screening and relaxations of candidate slabs, 4 runs: from 77 s (at most 96 atoms, 1 face) to 3.4 min (at most 96 atoms, 12 faces) on 16 vCPUs (Intel Xeon), summing to 8.8 min.", "Our DFT code, r²SCAN relaxation in a fixed cell, 3 runs (spin-polarised, cell with vacuum): from 2.6 min (24 atoms, 66 k-points, 8 steps) to 12 min (48 atoms, 33 k-points, 14 steps) on 16 vCPUs (Intel Xeon), summing to 17 min.", "Our DFT code, r²SCAN single point, 6 runs (spin-polarised): from 64 s (24 atoms, 144 k-points, cell with vacuum) to 4.8 min (48 atoms, 80 k-points, cell with vacuum) on 16 vCPUs (Intel Xeon), summing to 16 min.", "Together these used 11 vCPU-hours.", "These runs were for 3 cuts of its faces together."]}}